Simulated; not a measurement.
{"formula": "TiVFe2", "space_group": "Fm-3m", "property": "orbital make-up of the electronic states", "method": {"name": "r²SCAN, with Löwdin's projections of the states", "program": "our DFT code", "known_error": "In our tests on 61 crystals, our DFT code and VASP agreed within 0.05 eV on a centre and 1 point on a share nine times in ten, but another choice of orbitals often changes a share by 10 to 60% of itself, and typically moves a centre by 0.1 eV, or by 0.3 for an early metal's d and 0.7 for a metal's p."}, "notes": ["Our DFT code projects the states on free atoms' orbitals, made orthogonal by Löwdin's method, and our own script averages over energy, so counts and shares are approximate.", "A shell's centre is the mean energy of the middle 80% of its filled states, over all its element's atoms, and its marks are the means around their 10% and 90% points. Its count includes its share of the bonds, so a formally empty shell has one too.", "Energies are from the Fermi level, and states are counted down to −12 eV, or −17 for Ti 3d and V 3d. A shell may have gaps between its marks, so its centre is a mean and needn't be a level. Weight in a distant band can pull a mark far out, and the centre too.", "Densities of states are of both spins, and are converged to about 5%, except beside narrow peaks and in dips. Those at the Fermi level are averaged over about 0.1 eV, so beside a steep edge they take in its tail.", "The rest of the states lies in shells that aren't named, such as most elements' outer s, or in no orbital, as between the atoms. Most metals' empty p shells aren't projected on, so their neighbours' counts and shares take in part of that weight.", "The remaining notes are on the crystal's structure and ground state.", "r²SCAN puts the magnetic metals Cr, Fe and Co too low in energy beside many of their compounds, so one that has been made can seem unstable, most of all where that element is among its competing phases.", "r²SCAN can give a metal moments that are too large, or that the real one lacks, and can choose the wrong order."], "values": {"filled_shells": {"Ti 3d": {"electrons_per_atom": 3.0, "centre_eV": -2.16, "lower_mark_eV": -4.2, "upper_mark_eV": -0.6}, "V 3d": {"electrons_per_atom": 3.9, "centre_eV": -2.35, "lower_mark_eV": -3.9, "upper_mark_eV": -0.8}, "Fe 3d": {"electrons_per_atom": 6.8, "centre_eV": -2.64, "lower_mark_eV": -4.0, "upper_mark_eV": -0.9}}, "states_at_the_fermi_level_per_eV_per_atom": 0.65, "mean_states_per_eV_per_atom_in_ranges_from_the_fermi_level": {"−1.5 to 0 eV": 0.93, "−0.3 to 0 eV": 0.53, "0 to 0.3 eV": 0.64, "0 to 1.5 eV": 1.28}, "shares_at_the_fermi_level_percent": {"Fe 3d": 46, "V 3d": 21, "Ti 3d": 16, "the rest": 17}, "states_at_the_fermi_level_per_eV_per_atom_of_its_element": {"Ti 3d": 0.41, "V 3d": 0.53, "Fe 3d": 0.6}}, "structure": {"cell": {"a": 5.946}, "sites": [["Ti", "4a", 0, 0, 0], ["V", "4b", 0.5, 0.5, 0.5], ["Fe", "8c", 0.25, 0.25, 0.25]], "relaxed_in": "r²SCAN", "starting_structure": "a calculated one from the Alexandria database"}, "ground_state": {"method": "r²SCAN", "program": "our DFT code", "energy_above_hull_meV_per_atom": 36, "magnetic_order": "ferrimagnetic"}, "notes_on_the_results": {"notes": ["Within 1.5 eV of the Fermi level the density of states, per eV and atom and averaged over about 0.1 eV, is highest (1.99) at +1.45 eV. Within 1.5 eV of the Fermi level it is lowest (0.51) at −0.20 eV."]}, "run_times": {"this_property": ["Our DFT code, r²SCAN single point with density of states (4 atoms, 10×10×10 k-mesh, 19×19×19 k-mesh for the density of states, spin-polarised): 23 s on 4 vCPUs (AMD EPYC)."]}}